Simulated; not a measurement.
{"what": "The least recoil energy that knocks Ga off a surface, as in sputtering and in the ion step of plasma atomic layer etching", "surface": "a rearranged form of amorphous InGaZnO₄ with OH", "kick": "It's given to the Ga atom, along the outward normal.", "series": "Other records change the material, its ending, the modifier, its coverage, the kicked atoms or the angle.", "method": "Born–Oppenheimer molecular dynamics in plane-wave PAW DFT, with r²SCAN in VASP, a cutoff of 400 eV and no dipole correction. It has Γ alone, Gaussian smearing of 0.08 eV, whose free energy it follows, and the PAW files Ga_d, H, In_d, O and Zn.", "search": "The kicked atoms are given one common velocity, and the rest start still, at 0 K. Velocity Verlet moves them on VASP's forces, with no thermostat and a time step that keeps each move under about 0.1 Å. As bonds stretch, the electrons are solved again from spin-polarised starts, and a lower state is taken. A trial near the threshold then goes back to about where that state became the lower. The energy that it still gains is added to the outward motion of the kicked atoms and their ligands. A trial ends once the leading atom has turned back, or has come clear, with whatever it carries, by 2.5 Å more than the covalent radii's sum and at least 4 Å, or by 0.8 Å less once it's over the whole slab and pulled by under 0.2 eV/Å. One that does neither in 1.6 ps or 700 steps, or that nears the slab's next image, counts as not leaving. One that is clear counts as leaving if it has energy to spare. That is its kinetic energy along the normal, less the binding that remains and the numerical drift of the total energy, of which a hot molecule, or one with atoms that weren't kicked, is charged only its rise's share. The binding comes from the slab and the fragment calculated apart, each neutral and as it stands. Kicks are tried until one that takes it off and one that doesn't lie within 6%. That assumes that a stronger kick never does less, which can fail where the atom runs into others or can take them with it. Where that seemed likely, a weaker kick was tried too.", "limits": "This is one site and one direction, and counts only the first flight. What leaves is taken to be neutral, and the electrons stay in their lowest state that was found. Their total spin is free to change, which a real flight may be too quick for, and would then cost more. There are no vibrations, which would spread the threshold, and no spin–orbit coupling, which would lower it for a heavy open-shell atom. It isn't the ion energy at which sputtering begins, since an ion passes on only part of its energy, and that has to be turned outwards.", "check_against_measurements": "Three thresholds in r²SCAN were checked against electron-beam damage. A threshold's largest part is the energy to free an atom, which was checked by 24 elements' cohesive energies, without zero-point or spin–orbit terms. In r²SCAN those are a mean of 0.36 eV (6%) off, and the differences between elements 0.51 eV (25%), of which 94% have the right sign. The three thresholds meet the marks that were set beforehand, and those differences miss theirs, of 20%. Neither check has a surface of this sort, so it's unchecked.", "slab": "Ga₁₂In₁₂Zn₁₂H₁₄O₅₅, over 116 Å². The slab was cut from a glass that the learned potential PET-MAD-S 1.6 quenched from the melt, and that r²SCAN+rVV10 relaxed to zero stress. Its lower part is held, and carries three split water molecules. That potential placed the water, and annealed the slab, and r²SCAN+rVV10 then chose among several forms. This is one patch of 1.2 nm² of one glass, whose sites differ from each other and from other patches'. All that, and any count in its name, describes the surface as it was first made. A further search with nothing added, on learned potentials and then in DFT, found a rearranged form, which is the start here. Its energy against the first, in eV a cell, is -0.44 in r²SCAN+rVV10, -0.20 in RPBE and -0.43 in rev-vdW-DF2. Back bonds broken: 3 Ga–O, 2 In–O and 1 Zn–O. New ones: 2 In–O, 1 Ga–O and 1 Zn–O. A real surface needn't have this form. Its lattice is r²SCAN+rVV10's, from our DFT code. Its free atoms were relaxed in r²SCAN in VASP, to a largest force of 0.02 eV/Å.", "threshold_in_r²SCAN": {"eV": 16.0, "between_eV": [15.55, 16.41], "found": "where the spare energy vanishes, by interpolation", "the_Ga_leaves_just_above_it_as": "Ga", "ratio_to_the_frozen_removal_energy": 1.39}, "the_kicked_atoms": {"about": "In r²SCAN, before the kick. Bonds are judged by distance, up to 1.25 times the covalent radii's sum, but none is counted between a compound's cations, and only one for an H on a non-metal. Bader's charges scatter by about 0.1 e between like atoms.", "kicked_mass_Da": 69.7, "depth_of_the_Ga_under_the_highest_atom_Å": 1.74, "bonds_to_the_rest_Å": {"Ga–O": [1.79, 1.82, 1.9, 2.0]}, "Bader_charges_e": {"the_kicked_Ga": 1.84, "mean_of_the_atoms_that_hold_it": {"O": -1.27}}, "the_slab's_gap_on_these_k_points_eV": 1.93}, "frozen_removal_energy": {"about": "The energy to take the kicked atoms far away with every atom frozen, theirs and the slab's, as single points on the r²SCAN structure. The slab and the free atoms are each neutral, and each the lowest that a few starting spins led to. The other methods start from r²SCAN's electronic states, and only rVV10 has long-range dispersion. Nothing relaxes, so it's more than a desorption energy.", "eV": {"r²SCAN": 11.51, "r²SCAN+rVV10": 11.73, "PBEsol": 11.95, "RPBE": 10.07, "HSE06": 11.47}, "the_methods": "agree that it costs energy", "spread_eV": 1.88, "spread_%_of_r²SCAN's": 16.3, "moments_in_r²SCAN_μB": {"free Ga": 1, "the slab that is left": 3.0}}, "trials_in_r²SCAN": [{"kick_eV": 15.55, "outcome": "Ga comes clear, but would fall back", "after_fs": 200, "steps_calculated": 144, "highest_rise_Å": 5.87, "kinetic_energy_along_the_normal_eV": 0.56, "binding_that_remains_eV": 1.06, "spare_eV": -0.54, "gained_by_changes_of_spin_state_eV": 0.04, "drift_of_the_total_energy_%_of_the_kick": 0.2}, {"kick_eV": 16.41, "outcome": "Ga leaves", "after_fs": 167, "steps_calculated": 116, "highest_rise_Å": 5.87, "kinetic_energy_along_the_normal_eV": 1.37, "binding_that_remains_eV": 0.99, "spare_eV": 0.49, "gained_by_changes_of_spin_state_eV": 0.01, "drift_of_the_total_energy_%_of_the_kick": -0.7}], "the_slowest_flight_that_left": {"about": "In r²SCAN, after the kick of 16.41 eV. The rise, the kinetic energy and the pull are along the normal, for the centre of mass of the kicked atoms with any ligands that hung on them, less any that have broken away. Their moment is that within the PAW spheres, which hold only part of it.", "columns": ["fs", "rise_Å", "kinetic_energy_eV", "the_cell's_potential_energy_eV", "pull_back_eV_per_Å", "moment_μB"], "rows": [[8.04, 0.54, 15.46, 0.9, 3.07, 0.0], [16.53, 1.07, 13.26, 2.72, 5.02, 0.0], [24.02, 1.51, 10.86, 4.51, 5.83, 0.0], [34.52, 2.04, 8.3, 6.43, 4.44, 0.32], [45.02, 2.51, 6.46, 7.82, 1.92, 0.04], [57.02, 3.0, 5.61, 8.76, 1.99, 0.01], [70.52, 3.51, 4.45, 9.67, 2.4, 0.01], [87.02, 4.04, 3.21, 11.07, 2.02, 0.01], [105.02, 4.54, 2.35, 12.21, 1.46, 0.02], [124.52, 5.0, 1.8, 12.65, 0.84, 0.07], [148.52, 5.51, 1.49, 12.85, 0.33, 0.12]], "hardest_pull_eV_per_Å": 5.84, "at_a_rise_of_Å": 1.42, "as_Ga_comes_clear": {"angle_from_the_normal_deg": 12, "kinetic_energy_of_its_sideways_motion_eV": 0.06, "kinetic_energy_of_the_slab_eV": 2.16, "largest_move_of_an_atom_of_the_slab_Å": 1.83}}, "least_energy_of_a_particle_that_could_give_the_kick": {"about": "By the kinematics of one elastic head-on collision, from the r²SCAN threshold. They hold only for one direct hit from behind the atom, as by an electron that has crossed a thin foil, and aren't thresholds for a plasma's ions.", "an_ion_eV": {"He": 77.9, "Ne": 23.0, "Ar": 17.3, "Kr": 16.1, "Xe": 17.7}, "an_electron_keV": 373.0}, "tests_of_the_method": {"The frozen removal energy in r²SCAN on a shifted 2×2 mesh": {"eV": 11.53, "difference_eV": 0.02, "difference_%": 0.2}}, "structure": {"about": "In Å, with atoms counted from 0.", "cell": [[10.829, 0.0, 0.0], [0.318, 10.751, 0.0], [0.0, 0.0, 25.9]], "symbols": ["O", "O", "Zn", "Zn", "O", "In", "In", "O", "O", "O", "Zn", "O", "O", "In", "Ga", "Ga", "O", "O", "O", "O", "O", "Zn", "O", "In", "In", "O", "O", "O", "O", "In", "O", "In", "Zn", "O", "Ga", "Zn", "In", "O", "Zn", "O", "O", "H", "H", "O", "H", "H", "O", "H", "H", "In", "O", "O", "O", "O", "Ga", "O", "O", "Zn", "O", "O", "Ga", "O", "O", "O", "Ga", "Ga", "In", "Zn", "Zn", "In", "In", "Ga", "O", "O", "O", "Ga", "O", "O", "Zn", "Zn", "O", "O", "O", "O", "Ga", "Ga", "Ga", "O", "O", "O", "H", "O", "H", "O", "H", "O", "O", "O", "H", "H", "H", "O", "O", "H", "H"], "positions": [[8.868, 9.608, 3.05], [4.489, 2.702, 5.114], [3.717, 7.121, 3.902], [6.086, 3.032, 4.03], [6.423, 4.947, 3.963], [3.377, 4.463, 5.578], [2.622, 1.39, 5.402], [1.716, 3.176, 5.243], [3.888, 10.652, 4.162], [0.259, 7.92, 5.051], [0.766, 6.134, 4.088], [2.601, 5.678, 4.016], [10.501, 5.272, 5.447], [7.698, 0.346, 4.124], [4.83, 9.322, 5.173], [9.493, 8.29, 4.071], [5.386, 7.717, 4.442], [3.435, 8.628, 6.243], [8.09, 4.944, 6.619], [6.345, 10.305, 5.376], [8.415, 7.617, 5.45], [1.709, 9.127, 5.236], [9.246, 10.39, 5.787], [6.727, 6.307, 5.645], [10.23, 7.105, 6.838], [7.258, 2.042, 5.269], [2.184, 5.177, 7.183], [3.678, 0.929, 7.12], [9.913, 2.411, 6.734], [0.573, 3.853, 6.89], [4.987, 5.459, 6.582], [7.68, 9.351, 6.783], [4.381, 7.154, 7.381], [0.994, 0.127, 5.881], [10.218, 0.599, 6.681], [8.079, 2.971, 6.749], [5.629, 1.426, 6.6], [6.286, 7.765, 7.385], [2.419, 8.978, 7.968], [6.467, 2.804, 7.964], [10.09, 6.826, 2.95], [9.985, 6.903, 2.0], [9.552, 5.044, 5.396], [6.706, 1.677, 2.732], [6.159, 1.301, 2.038], [6.772, 5.285, 3.134], [2.513, 8.651, 3.381], [1.832, 8.44, 2.737], [3.297, 10.146, 3.561], [2.425, 5.419, 9.259], [0.553, 8.55, 7.806], [3.313, 7.399, 8.917], [10.417, 5.455, 8.233], [7.191, 5.736, 9.261], [10.279, 9.298, 9.115], [8.764, 8.286, 8.464], [6.599, 0.105, 8.017], [5.85, 4.64, 8.2], [2.86, 10.203, 9.408], [1.435, 2.176, 8.141], [2.867, 1.166, 8.752], [9.821, 0.312, 8.523], [3.538, 1.926, 10.292], [8.796, 3.019, 9.345], [8.824, 4.899, 8.959], [7.089, 7.561, 9.071], [7.331, 1.418, 9.422], [4.123, 8.656, 10.213], [9.445, 0.598, 12.021], [1.966, 2.465, 11.813], [10.669, 2.162, 9.433], [4.701, 3.299, 10.704], [8.26, 8.071, 11.881], [0.333, 1.186, 11.181], [10.267, 6.476, 12.799], [7.826, 3.718, 11.718], [7.907, 0.057, 10.924], [1.048, 3.897, 10.366], [10.247, 8.362, 12.334], [1.796, 10.187, 11.221], [6.45, 2.773, 10.915], [6.061, 8.579, 10.207], [9.217, 5.021, 10.933], [11.01, 9.125, 10.753], [8.455, 6.3, 12.262], [7.086, 9.451, 11.515], [0.239, 5.175, 11.623], [7.224, 5.091, 12.754], [9.815, -0.738, 13.386], [3.761, 3.611, 12.331], [3.694, 4.536, 12.601], [1.757, 6.204, 11.124], [2.026, 7.105, 11.421], [8.922, 2.467, 12.556], [9.743, 2.909, 12.854], [13.794, 8.586, 11.769], [0.592, 3.797, 12.971], [2.394, 0.601, 12.709], [3.344, 0.401, 12.735], [14.291, 8.76, 12.581], [0.716, 4.147, 13.863], [4.37, 4.637, 9.517], [5.787, 10.017, 12.669], [6.107, 10.72, 13.249], [-0.306, -0.507, 13.999]], "held_atoms": [0, 1, 2, 3, 4, 5, 6, 7, 8, 9, 10, 11, 12, 13, 14, 15, 16, 17, 18, 19, 20, 21, 22, 23, 24, 25, 26, 27, 28, 29, 30, 31, 32, 33, 34, 35, 36, 37, 38, 39, 40, 41, 42, 43, 44, 45, 46, 47, 48], "kicked_atoms": [84], "direction_of_the_kick": [0, 0, 1], "moves_of_over_0.2_Å_by_the_end_of_the_trial_at_16.41_eV": {"O 50": [0.03, -0.17, 0.15], "O 62": [0.3, 0.1, 0.04], "Ga 64": [0.04, -0.06, 0.28], "Zn 67": [0.16, -0.08, 0.1], "Ga 71": [0.12, 0.29, 0.17], "O 72": [-0.34, 0.49, 0.91], "O 74": [0.52, 0.34, 0.16], "Ga 75": [0.25, 0.34, 0.69], "O 76": [-0.19, 0.15, 0.18], "Zn 78": [-0.47, 0.08, 0.44], "Zn 79": [-0.22, -0.18, -0.01], "O 80": [0.1, 0.71, 0.61], "O 81": [0.15, -0.1, 0.17], "O 83": [-0.22, -0.25, 0.15], "Ga 84": [0.37, -0.1, 5.87], "Ga 85": [-0.23, 0.13, 0.28], "O 87": [0.99, -0.65, 1.38], "O 88": [0.23, 0.09, 0.12], "O 89": [-0.13, 0.2, 0.04], "H 90": [-0.34, 0.18, -0.05], "O 91": [-0.38, 0.17, -0.16], "H 92": [-1.02, 0.18, -0.52], "O 93": [0.24, -0.03, 0.11], "H 94": [0.31, -0.16, 0.04], "O 96": [0.14, -0.15, 0.01], "H 98": [0.01, 0.0, -0.28], "H 99": [0.05, 0.42, -0.13], "H 100": [0.16, -0.22, 0.04], "O 102": [-0.51, 0.26, -0.29], "H 103": [-0.71, -0.12, 0.03], "H 104": [0.48, -0.08, -0.38]}}, "run_times": ["r²SCAN relaxation in VASP (105 atoms): 1,172 s on 32 vCPUs (AMD EPYC).", "single point in VASP (r²SCAN), 6 runs (104 to 105 atoms): 103 to 3,385 s each on 32 vCPUs (AMD EPYC, Intel Xeon).", "single points of a free atom or molecule in VASP, in several spin states (r²SCAN) (1 atoms): 47 s on 16 vCPUs (AMD EPYC).", "a leg of a r²SCAN trajectory in VASP, 12 runs (105 atoms): 3,584 to 5,530 s each on 32 vCPUs (AMD EPYC, Intel Xeon).", "single points in VASP (r²SCAN, r²SCAN+rVV10, PBEsol, RPBE), 2 runs (104 to 105 atoms): 203 to 1,147 s each on 32 vCPUs (AMD EPYC).", "single points of a free atom or molecule in VASP, in several spin states (r²SCAN, r²SCAN+rVV10, PBEsol, RPBE) (1 atoms): 77 s on 16 vCPUs (AMD EPYC).", "r²SCAN single point in VASP, with Bader's charges by critic2 (105 atoms): 168 s on 32 vCPUs (AMD EPYC).", "single points in VASP (r²SCAN, HSE06), 2 runs (104 to 105 atoms): 956 to 2,315 s each on 32 vCPUs (AMD EPYC).", "single points of a free atom or molecule in VASP, in several spin states (r²SCAN, HSE06) (1 atoms): 73 s on 16 vCPUs (AMD EPYC)."]}